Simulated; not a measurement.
{"formula": "SrIr2P2", "space_group": "P3_221", "property": "band gap under pressure", "method": {"name": "r²SCAN, from cells of slightly less and more volume with the shape and atoms relaxed, at 0 K", "program": "dft", "known_error": "In our tests of r²SCAN on nine mostly stiff crystals without moments, the gap's dE/d ln V was on average 1.0 eV from the measured one and its dE/dP 7 meV per GPa, though a soft crystal's error per GPa can be many times that."}, "notes": ["The remaining notes are on the crystal's structure and ground state.", "The ground state's two gaps alone don't show whether spin–orbit coupling has inverted the bands.", "With spin–orbit coupling a gap in r²SCAN is usually too narrow, unless the bands are inverted, so it needn't be nearer the real one than the gap without."], "caution": "Some of these results are doubtful; see the notes after them.", "values": {"gap_slope_with_pressure_meV_per_GPa": 12.5, "gap_slope_with_log_volume_eV": -1.78, "least_direct_gap_slope_with_log_volume_eV": -1.78, "hydrostatic_bulk_modulus_GPa": 142}, "structure": {"cell": {"a": 6.729, "c": 7.11}, "sites": [["Sr", "3a", 0.3997, 0, "2/3"], ["Ir", "3a", 0.8707, 0, "2/3"], ["Ir", "3b", 0.4902, 0, "1/6"], ["P", "6c", 0.1232, 0.7839, 0.0422]], "relaxed_in": "r²SCAN", "starting_structure": "a calculated one from the Materials Project"}, "ground_state": {"method": "r²SCAN", "program": "dft", "energy_above_hull_meV_per_atom": 0, "band_gap_eV": 0.38, "band_gap_with_spin_orbit_eV": 0.28, "magnetic_order": "none"}, "notes_on_the_results": {"notes": ["With 1% less and more volume (steps of 0.01 in ln V), and the shape and atoms relaxed, the pressure changes by +1.46 and −1.39 GPa, which is a bulk modulus of 142 GPa. Each 1% of volume changes a by 0.36% and c by 0.28%.", "The r²SCAN gap changes by +18 meV when squeezed and by −17 meV when stretched, so dE/d ln V is −1.78 eV and dE/dP is 12.5 meV per GPa.", "The gap stays direct, so the least direct gap has nearly the same slope.", "Spin–orbit coupling may invert the bands, and these values, which leave it out, could then be far off.", "The remaining notes are on the crystal's structure and ground state.", "In r²SCAN, a gap as narrow as this crystal's is often half the real one, or less."]}, "run_times": {"this_property": ["r²SCAN relaxation in a fixed cell, 5 runs (15 atoms, 144 k-points): from 9 s (1 step) to 18 s (4 steps) on 16 vCPUs (AMD EPYC), summing to 68 s.", "r²SCAN single point with band energies, 3 runs (15 atoms, 5×5×5 k-mesh, bands at 37 k-points): 10 to 13 s each on 16 vCPUs (AMD EPYC), summing to 34 s.", "Together these used 27 vCPU-minutes."]}}